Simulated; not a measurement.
{"material": "amorphous Sn₇₂Mg₁₅W₁₃ oxide", "family": "amorphous oxide semiconductors", "design": {"base": "Sn", "second": "W", "second_percent": 13, "third": "Mg", "third_percent": 15, "fourth": null, "fourth_percent": 0}, "nominal_atomic_percent": {"Mg": 5.03, "O": 66.44, "Sn": 24.16, "W": 4.36}, "method": "One cell of this glass, which learned potentials quenched from the melt and DFT then relaxed. One cell's values scatter about the glass's. Springs kept the hot anions from pairing. So fast a quench leaves more disorder than a real glass has, and the composition may really crystallise or unmix. VASP then calculated the cells in r²SCAN+rVV10 at one k-point, without spin. A cell counts as relaxed if no force is over 0.15 eV/Å. A learned potential proposes how the ions follow a strain or a field, and directions in which it slides are pinned. That can leave one cell's modulus a fifth too high. The moduli are Voigt's averages, an upper bound. Neighbours are counted within 1.32 times the cation's usual distance to its three nearest anions, and their means are over the cations. The mean bond length averages each kind of bond's median. The formation energy is from the elements' crystals and molecules, whose runs had their own cutoff and k-meshes, with no correction. The electrons' responses are plain r²SCAN's. ε∞ is from our DFT code, by perturbation theory on a 3×3×3 mesh, with the cells as VASP had relaxed them. The ions' part of κ is VASP's, with Born charges from a finite field at one k-point. The spectrum is VASP's, of independent electrons on a 3×3×3 mesh, with the empty bands raised by HSE06's shift. Tauc's line is fitted where α is 30,000 to 200,000 per cm, and no gap is given where it ends well below the cells' lowest transitions. The index is at 633 nm, from our DFT code's ε∞, with that spectrum's dispersion.", "check_against_measurements": {"summary": "Against measurements on dense films and bulk glasses of oxides and oxynitrides, this method's mean error, and its root-mean-square error in a change, were: density 1% low and 5% (45 cases); Young's modulus 18% low and 21% (29 cases); index 1% high and 3% (34 cases); dielectric constant κ 3% low and 37% (76 cases); Tauc gap 13% low and 23% (31 cases, and 1 with no value). Over amorphous materials of all sorts, they were 1% high and 2% for 50 bond lengths, and 1% high and 13% for 53 coordination numbers. No formation energy or thermal conductivity was compared. Those cases had ε∞ from VASP's finite field at one k-point, so the index and κ with our DFT code's ε∞ haven't been compared with measurements.", "properties": {"density": {"bar": "met", "least_change_taken_as_resolved": "12%"}, "Young's modulus": {"bar": "missed, with an error in a change of 21% (23% among films), against a bar of 11% and 64% for predicting no change", "least_change_taken_as_resolved": "26%"}, "refractive index": {"bar": "missed, with an error in a change of 4.1% among films, against a bar of 3.5% and 19% for predicting no change", "least_change_taken_as_resolved": "7%"}, "dielectric constant κ": {"bar": "missed, with an error in a change of 37% (45% among films), against a bar of 15% and 90% for predicting no change", "least_change_taken_as_resolved": "57%"}, "mean bond length": {"bar": "missed, with an error in a change of 2.7% among films, against a bar of 2% and 22% for predicting no change", "least_change_taken_as_resolved": "4%"}, "mean coordination number": {"bar": "missed, with an error in a change of 13% (15% among films), against a bar of 10% and 69% for predicting no change", "least_change_taken_as_resolved": "17%"}}}, "atoms_in_the_cell": {"Mg": 5, "O": 65, "Sn": 24, "W": 4}, "density_g_per_cm3": 6.123, "youngs_modulus_gpa": 95.715, "mean_coordination": 5.515, "mean_bond_length_angstrom": 2.028, "formation_energy_ev_per_atom": -1.949, "static_dielectric_constant": 11.226, "refractive_index": 2.018, "tauc_gap_ev": 3.148, "bulk_modulus_gpa": 84.994, "shear_modulus_gpa": 36.468, "electronic_dielectric_constant": 3.911, "hse06_gap_between_levels_at_gamma_ev": 3.076, "failures": [], "structure_from_the_learned_potential": {"cubic_cell_side_angstrom": 10.936, "positions_angstrom": {"Mg": [[2.671, 5.936, 8.55], [7.298, 7.906, 4.136], [3.844, 10.46, 5.646], [8.548, 8.516, 10.092], [7.12, 0.551, 9.279]], "O": [[4.061, 4.958, 5.558], [6.689, 10.121, 8.041], [4.243, 3.511, 3.493], [7.869, 3.665, 0.954], [9.446, 3.496, 5.911], [0.049, 4.859, 0.164], [7.03, 3.916, 5.294], [8.606, 0.891, 1.482], [2.331, 6.653, 6.69], [5.872, 6.801, 4.944], [5.91, 0.11, 5.68], [7.939, 8.713, 5.928], [8.088, 0.492, 4.517], [9.881, 8.058, 0.675], [2.679, 0.254, 7.119], [6.92, 2.357, 9.945], [4.399, 1.728, 8.787], [3.283, 4.12, 9.371], [10.823, 8.222, 5.557], [7.115, 4.618, 2.986], [0.949, 4.833, 8.673], [3.899, 2.382, 6.179], [4.949, 8.282, 1.115], [6.329, 1.676, 2.887], [0.43, 7.159, 3.068], [6.167, 4.204, 8.132], [5.018, 2.897, 0.782], [4.445, 8.892, 6.591], [2.673, 9.255, 1.943], [3.064, 0.686, 1.258], [8.726, 10.499, 10.013], [4.299, 0.04, 3.697], [0.596, 10.058, 10.221], [5.609, 5.305, 10.505], [10.484, 2.373, 10.6], [1.421, 4.826, 4.055], [7.659, 1.497, 7.467], [8.026, 5.956, 7.394], [5.947, 0.147, 0.277], [9.809, 2.968, 3.244], [10.752, 5.842, 6.233], [2.341, 6.163, 1.303], [9.279, 3.753, 8.497], [4.802, 6.764, 8.079], [9.255, 8.919, 3.28], [7.745, 7.115, 2.095], [8.733, 6.45, 4.555], [2.268, 1.903, 3.538], [3.89, 9.654, 9.609], [0.154, 0.396, 4.361], [1.931, 3.457, 1.203], [6.752, 7.949, 9.523], [9.875, 10.677, 7.008], [5.069, 5.917, 2.386], [9.944, 7.996, 8.6], [6.549, 9.517, 3.239], [3.08, 7.273, 4.202], [8.162, 5.82, 10.424], [2.127, 9.894, 4.811], [0.141, 0.31, 1.88], [1.339, 9.238, 7.58], [1.749, 7.408, 9.588], [1.563, 3.054, 6.523], [1.578, 2.008, 8.916], [9.772, 5.428, 2.408]], "Sn": [[9.224, 4.055, 10.507], [6.777, 5.549, 1.218], [3.589, 7.359, 2.214], [7.922, 10.676, 6.497], [1.87, 10.835, 2.992], [5.152, 3.419, 9.742], [6.684, 6.065, 8.889], [4.231, 10.048, 0.593], [8.792, 4.435, 4.097], [0.443, 10.111, 5.904], [9.204, 7.226, 6.406], [7.735, 3.42, 7.101], [0.848, 5.146, 2.06], [10.138, 0.437, 0.098], [5.244, 8.843, 8.448], [1.392, 3.559, 10.186], [4.193, 6.994, 6.011], [1.22, 6.766, 4.979], [3.492, 2.48, 1.984], [2.747, 3.465, 4.888], [10.869, 4.098, 7.181], [6.861, 1.841, 0.969], [9.587, 1.033, 3.261], [5.571, 4.925, 4.194]], "W": [[2.97, 1.868, 7.693], [9.589, 7.491, 2.336], [6.098, 0.147, 3.871], [0.646, 8.664, 9.079]]}}, "structure_relaxed_by_dft": {"cubic_cell_side_angstrom": 10.878, "positions_angstrom": {"Mg": [[2.689, 5.905, 8.511], [7.271, 7.881, 4.112], [3.813, 10.456, 5.618], [8.491, 8.431, 10.06], [7.109, 0.528, 9.239]], "O": [[4.061, 4.901, 5.566], [6.646, 10.07, 7.989], [4.231, 3.499, 3.456], [7.811, 3.66, 0.939], [9.42, 3.458, 5.867], [0.042, 4.87, 0.158], [7.001, 3.876, 5.252], [8.573, 0.888, 1.493], [2.321, 6.61, 6.657], [5.861, 6.767, 4.927], [5.857, 0.111, 5.643], [7.901, 8.68, 5.897], [8.042, 0.503, 4.507], [9.913, 8.029, 0.644], [2.427, 0.241, 7.01], [6.887, 2.335, 9.876], [4.302, 1.665, 8.716], [3.252, 4.057, 9.296], [10.774, 8.228, 5.534], [7.109, 4.633, 2.966], [0.944, 4.84, 8.63], [3.84, 2.248, 6.098], [4.919, 8.209, 1.031], [6.312, 1.714, 2.887], [0.453, 7.15, 3.046], [6.109, 4.166, 8.068], [4.981, 2.856, 0.762], [4.383, 8.867, 6.554], [2.642, 9.179, 1.916], [3.014, 0.676, 1.209], [8.685, 10.414, 9.982], [4.253, 0.063, 3.63], [0.638, 10.028, 10.185], [5.569, 5.251, 10.443], [10.418, 2.364, 10.575], [1.412, 4.805, 4.047], [7.626, 1.496, 7.433], [7.961, 5.915, 7.33], [5.913, 0.14, 0.279], [9.787, 2.964, 3.2], [10.691, 5.82, 6.192], [2.346, 6.078, 1.291], [9.229, 3.743, 8.46], [4.75, 6.722, 8.037], [9.239, 8.952, 3.234], [7.724, 7.138, 2.047], [8.724, 6.456, 4.516], [2.238, 1.893, 3.518], [3.82, 9.627, 9.529], [0.175, 0.429, 4.417], [1.903, 3.416, 1.198], [6.699, 7.909, 9.455], [9.85, 10.614, 7.035], [5.052, 5.898, 2.376], [9.889, 7.891, 8.586], [6.519, 9.478, 3.199], [3.081, 7.219, 4.166], [8.116, 5.828, 10.362], [2.139, 9.787, 4.768], [0.151, 0.269, 1.906], [1.339, 9.052, 7.595], [1.777, 7.318, 9.646], [1.58, 3.078, 6.505], [1.48, 2.013, 8.844], [9.723, 5.426, 2.384]], "Sn": [[9.171, 4.057, 10.458], [6.743, 5.551, 1.204], [3.57, 7.312, 2.173], [7.908, 10.63, 6.472], [1.881, 10.76, 2.986], [5.115, 3.364, 9.67], [6.621, 6.026, 8.829], [4.193, 9.989, 0.568], [8.78, 4.434, 4.069], [0.521, 10.094, 5.96], [9.173, 7.216, 6.399], [7.698, 3.412, 7.055], [0.839, 5.103, 2.06], [10.098, 0.42, 0.117], [5.193, 8.806, 8.398], [1.367, 3.556, 10.134], [4.174, 6.96, 5.969], [1.214, 6.77, 4.96], [3.469, 2.448, 1.967], [2.747, 3.451, 4.852], [10.81, 4.09, 7.148], [6.836, 1.833, 0.967], [9.565, 1.023, 3.275], [5.557, 4.894, 4.175]], "W": [[2.865, 1.834, 7.631], [9.569, 7.496, 2.32], [6.063, 0.167, 3.843], [0.649, 8.556, 9.122]]}}, "run_times": ["r²SCAN response to a field in our DFT code, 4 runs (98 to 102 atoms): 30 to 36 s each on one H100."]}